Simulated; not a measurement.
{"formula": "Sc6Sb2TeSe3", "space_group": "C2/m", "property": "plasma frequency and Fermi velocity", "method": {"name": "r²SCAN", "program": "The DFT code and BoltzTraP2 26.3.1", "known_error": "In our tests on 28 metals, its plasma frequencies missed the measured ones by 13% in the median and were mostly too high, most of all in the magnets Fe and FeSn, at 1.7 and 2.6 times the measured."}, "notes": ["BoltzTraP2 interpolated the bands from 4521 irreducible k-points. The sums over the Fermi surface are at 300 K, without spin–orbit coupling. The plasma frequency is Drude's, unscreened. All electrons are taken to have one mean free path λ, which isn't calculated. Correlations that make electrons heavier are left out."], "structure": {"cell": {"a": 17.513, "b": 3.999, "c": 8.049, "beta": 103.7}, "sites": [["Sc", "4i", 0.163, 0, 0.5913], ["Sc", "4i", 0.1748, 0, 0.0781], ["Sc", "4i", 0.4971, 0, 0.2731], ["Sb", "4i", 0.3334, 0, 0.6677], ["Te", "2a", 0, 0, 0], ["Se", "2c", 0, 0, 0.5], ["Se", "4i", 0.3354, 0, 0.1663]], "relaxed_in": "r²SCAN", "starting_structure": "a calculated one from the Alexandria database"}, "values": {"plasma_frequency_eV": 3.03, "rms_fermi_velocity_1e5_m_per_s": 4.08, "resistivity_times_mean_free_path_1e-16_ohm_m2": 23.2, "lowest_plasma_frequency_eV": 2.6, "highest_plasma_frequency_eV": 3.49, "resistivity_times_mean_free_path_along_best_axis_1e-16_ohm_m2": 18.3, "resistivity_times_mean_free_path_along_worst_axis_1e-16_ohm_m2": 30.3}, "ground_state": {"method": "r²SCAN", "program": "dft", "energy_above_hull_meV_per_atom": 45, "magnetic_order": "none"}, "notes_on_the_results": {"notes": ["The plasma frequency is 3.49 eV along b, 2.93 at 31° from the normal to the ab plane and 2.60 at 9° from [10−1], with a root mean square of 3.03. On their own k-mesh, these sums have 0.48 states per eV and atom at the Fermi level.", "The resistivity times λ is 18.3 × 10⁻¹⁶ Ω m² along b, 24.0 at 31° from the normal to the ab plane and 30.3 at 9° from [10−1], with a harmonic mean of 23.2."]}, "run_times": {"this_property": ["r²SCAN single point with band energies, 11 runs (12 atoms, 200 k-points): from 13 s (bands at 86 k-points) to 72 s (bands at 1,507 k-points) on 16 vCPUs (AMD EPYC), summing to 7.0 min.", "BoltzTraP2, band interpolation and Boltzmann transport, 4 runs (12 atoms, 7 bands): from 3 s (239 irreducible k-points) to 11 s (1,513 irreducible k-points) on 4 vCPUs (AMD EPYC), summing to 22 s.", "BoltzTraP2, band interpolation and Boltzmann transport (12 atoms, 7 bands, 4,521 irreducible k-points): 51 s on 32 vCPUs (AMD EPYC).", "Together these used 2.3 vCPU-hours."]}}